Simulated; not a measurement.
{"formula": "Sr2Pt7ZnP3", "space_group": "I-4m2", "property": "plasma frequency and Fermi velocity", "method": {"name": "r²SCAN", "program": "The DFT code and BoltzTraP2 26.3.1", "known_error": "In our tests on 28 metals, its plasma frequencies missed the measured ones by 13% in the median and were mostly too high, most of all in the magnets Fe and FeSn, at 1.7 and 2.6 times the measured."}, "notes": ["BoltzTraP2 interpolated the bands from 245 irreducible k-points. The sums over the Fermi surface are at 300 K, without spin–orbit coupling. The plasma frequency is Drude's, unscreened. All electrons are taken to have one mean free path λ, which isn't calculated. Correlations that make electrons heavier are left out."], "values": {"plasma_frequency_eV": 2.59, "rms_fermi_velocity_1e5_m_per_s": 3.13, "resistivity_times_mean_free_path_1e-16_ohm_m2": 27.3, "lowest_plasma_frequency_eV": 1.25, "highest_plasma_frequency_eV": 3.04, "resistivity_times_mean_free_path_along_best_axis_1e-16_ohm_m2": 20.1, "resistivity_times_mean_free_path_along_worst_axis_1e-16_ohm_m2": 99.2}, "structure": {"cell": {"a": 4.092, "c": 26.932}, "sites": [["Sr", "4e", 0, 0, 0.3358], ["Pt", "2a", 0, 0, 0], ["Pt", "4e", 0, 0, 0.2065], ["Pt", "4f", 0, 0.5, 0.0703], ["Pt", "4f", 0, 0.5, 0.5716], ["Zn", "2b", 0, 0, 0.5], ["P", "2c", 0, 0.5, 0.25], ["P", "4e", 0, 0, 0.1192]], "relaxed_in": "r²SCAN", "starting_structure": "a calculated one, made by putting other elements into a structure from the Materials Project or the Crystallography Open Database and relaxing it with the learned potential PET-OMat"}, "ground_state": {"method": "r²SCAN", "program": "dft", "energy_above_hull_meV_per_atom": 8, "magnetic_order": "none"}, "notes_on_the_results": {"notes": ["The plasma frequency is 3.04 eV in the ab plane and 1.25 along c, with a root mean square of 2.59. On their own k-mesh, these sums have 0.45 states per eV and atom at the Fermi level.", "The resistivity times λ is 20.1 × 10⁻¹⁶ Ω m² in the ab plane and 99.2 along c, with a harmonic mean of 27.3."]}, "run_times": {"this_property": ["r²SCAN single point with band energies (13 atoms, 200 k-points, bands at 45 k-points): 46 s on 4 vCPUs (AMD EPYC).", "r²SCAN single point with band energies, 4 runs (13 atoms, 200 k-points): from 18 s (bands at 106 k-points) to 41 s (bands at 320 k-points) on 16 vCPUs (AMD EPYC), summing to 2.1 min.", "BoltzTraP2, band interpolation and Boltzmann transport, 3 runs (13 atoms, 8 bands): from 3 s (45 irreducible k-points) to 3 s (245 irreducible k-points) on 4 vCPUs (AMD EPYC), summing to 9 s.", "Together these used 38 vCPU-minutes."]}}